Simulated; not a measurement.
{"material": "amorphous SiO₂/largely crystalline HfO₂ with an oxide layer of 75% Ti and 25% Te", "family": "dipole layers between amorphous silica and largely crystalline hafnia", "design": {"dopant": "Ti", "codopant": "Te", "share": 25}, "added_cations_1e14_per_cm2": {"Te": 1.81, "Ti": 5.44}, "method": "Learned potentials made this structure. NEP89 quenched the two films, and PET-MAD relaxed them, and then, with every mass set to 25 u, melted the middle of the stack at 5000 K, held it at 3200 K for 4.5 ps, cooled it to 1400 K in 9 ps and then to 100 K, and relaxed it. r²SCAN at 500 eV (PAW, Γ point, dipole correction) then relaxed it for up to 12 steps, towards 0.12 eV/Å. Atoms tagged 0 stayed where the potentials put them, and those tagged 2 moved as one body. The undoped stacks' and crystalline oxides' values were calculated beforehand in the DFT code, with the same PAW files. A threshold shift is the vacuum step of a blank, which is the same stack with a layer of HfO₂, less this stack's.", "check_against_measurements": "This method missed its check: for six elements, differences between mean shifts were 0.32 V off, where 0.25 was allowed and predicting no change gives 0.44. That supports a large change's direction, and not its size. The other quantities are unchecked. No measured shift was compared for Te. Measured with Ti alone, in other stacks: about +0.25 V for 1 nm of its oxide (Maeng et al., Applied Physics Letters 96, 082905, 2010).", "limits": "There is no silicon channel, gate metal or fixed charge, and the layer was put at the interface by hand. The potentials have no explicit long-range electrostatics. PET-MAD's energies favour large dipoles more than r²SCAN's do, so it probably exaggerates differences between layers. The slab's free faces can set its gap. The melt's height is fixed by an assumed volume for each oxide, which the added thickness mostly repeats.", "note": "This is one small glass. Its step scatters from glass to glass by 0.6 to 1.2 V, depending on the layer, so only the mean of many is a prediction. A state's shares are as the DFT code divides it among the atoms, and another division would give other shares.", "zero_of_the_shifts": "The blank only adds HfO₂ to HfO₂, which should shift nothing, yet its vacuum step lies 0.26 ± 0.05 V from that of the stack with no layer, for an unknown cause. So the zero of these shifts is unsure by about that much, and those from the blank were mostly more negative than the measured ones.", "threshold_shift_of_all_cells_V": {"mean": -0.373, "standard_error": 0.063, "cells": 126, "mean_from_the_stack_with_no_layer": -0.104}, "r2SCAN": {"vacuum_step_hafnia_less_silica_eV": -1.081, "slab_gap_eV": 3.083, "highest_filled_state_shares": {"O": 0.95, "Si": 0.0, "Hf": 0.05, "Ti": 0.0, "Te": 0.0}, "lowest_empty_state_shares": {"O": 0.2, "Si": 0.01, "Hf": 0.01, "Ti": 0.77, "Te": 0.01}, "threshold_shift_V": -0.863, "largest_force_left_eV_per_angstrom": 0.058, "dopants": {"Te": {"effective_coordination_number": 3.53, "oxygen_bond_angstrom": 1.938, "share_of_its_oxygens_on_Si": 0.0, "share_of_its_oxygens_on_Hf": 0.86}, "Ti": {"effective_coordination_number": 4.26, "oxygen_bond_angstrom": 1.873, "share_of_its_oxygens_on_Si": 0.26, "share_of_its_oxygens_on_Hf": 0.57}}, "Si_O_Si_bridges": 44, "oxygens_on_one_Si": 7, "O_O_bonds": 0}, "structure_from_the_learned_potentials": {"cell_angstrom": [10.5, 10.5, 29.0], "elements": "O O O O O Si Si O Si Si Si Si O O O O O O Si O O O Si O Si Si O Si Si O O O O O O Si O O O O Si O O O O Si Si Si O O O Si Si Si O O O O O O O Si O O O Si O O Si Si O O Hf Hf O Hf Hf O Hf O O O O O Hf O O O O Hf O O Hf Hf Hf Hf Hf O Hf O O Hf Hf O O O O O O O O Hf O O Hf O Hf O O O O O Hf O O Hf O O O O O Hf O O O O Hf O Hf O O O Hf O O O O O O O O Ti O Ti O O O O Ti Ti Ti O O Te O O Ti Te", "tags": "111000101010110100111100010011000101110011101011010100111101110001110000212121122211121111122121111122212111222222222221211111122122211121121222111111111111111111111111", "positions_angstrom": [[5.766, 0.422, 11.639], [1.354, 7.702, 9.757], [10.083, 8.138, 12.386], [3.056, 2.138, 5.169], [9.836, 2.84, 7.462], [6.588, 8.017, 8.418], [9.112, 6.685, 11.956], [6.633, 6.939, 7.214], [2.796, 8.229, 9.222], [5.746, 5.693, 6.726], [6.102, 3.433, 11.16], [9.728, 3.36, 5.907], [9.592, 9.382, 10.152], [2.534, 3.677, 13.244], [7.892, 8.933, 8.264], [2.585, 1.858, 11.322], [4.562, 0.267, 6.336], [6.863, 2.815, 7.402], [6.305, 6.567, 11.259], [0.282, 2.942, 11.988], [2.247, 8.714, 16.395], [6.354, 7.311, 9.837], [1.737, 2.535, 6.003], [1.404, 1.349, 7.079], [3.181, 6.99, 6.582], [0.608, 6.237, 9.913], [0.522, 5.616, 8.411], [4.098, 9.515, 7.203], [9.813, 9.731, 11.7], [4.459, 9.228, 13.052], [2.936, 9.624, 8.354], [5.341, 8.984, 8.092], [10.031, 4.957, 6.032], [0.557, 0.241, 11.851], [1.696, 6.51, 6.181], [0.952, 1.722, 11.178], [3.758, 8.503, 10.489], [2.346, 7.984, 12.544], [3.284, 7.019, 8.216], [5.412, 4.876, 8.088], [5.143, 0.174, 13.134], [0.527, 1.665, 9.603], [6.543, 4.979, 11.074], [1.871, 3.975, 6.771], [4.804, 3.352, 12.115], [6.883, 3.196, 5.807], [1.046, 7.807, 13.472], [3.441, 2.568, 12.506], [3.531, 8.483, 6.08], [1.071, 6.267, 13.827], [0.426, 2.668, 5.047], [3.862, 8.126, 12.045], [5.512, 3.273, 8.202], [0.095, 1.511, 8.034], [9.558, 6.476, 10.419], [7.585, 7.185, 12.068], [1.242, 5.377, 11.143], [9.395, 5.436, 12.928], [6.562, 4.777, 5.678], [4.001, 1.342, 13.495], [7.325, 2.469, 11.662], [8.638, 10.084, 9.048], [9.449, 0.382, 7.936], [4.343, 6.039, 6.002], [8.344, 2.953, 5.199], [7.31, 0.857, 11.39], [5.596, 2.86, 9.737], [4.918, 6.861, 12.073], [0.892, 5.282, 6.872], [4.426, 1.811, 5.96], [4.299, 2.592, 7.383], [5.72, 2.302, 5.112], [7.404, 1.829, 23.523], [0.422, 8.213, 19.773], [2.152, 0.685, 23.942], [2.098, 5.451, 18.69], [3.904, 1.836, 23.523], [5.486, 1.695, 20.072], [8.386, 1.916, 17.075], [2.149, 5.939, 23.95], [0.401, 3.089, 21.944], [9.152, 8.378, 23.892], [3.728, 6.697, 18.215], [7.195, 8.63, 17.993], [3.51, 2.708, 19.82], [5.656, 0.685, 23.946], [1.862, 1.671, 19.649], [7.324, 6.212, 18.452], [8.755, 5.844, 16.356], [7.397, 2.979, 19.888], [7.04, 5.019, 14.154], [0.399, 5.614, 22.136], [3.899, 7.089, 23.52], [0.731, 10.112, 16.133], [9.152, 9.746, 22.414], [5.363, 5.407, 18.617], [7.281, 7.859, 19.834], [4.16, 1.561, 17.945], [3.762, 1.828, 15.97], [7.18, 3.303, 17.957], [9.149, 5.937, 23.953], [0.401, 1.832, 23.523], [5.653, 9.75, 22.418], [7.983, 8.317, 15.393], [5.651, 5.941, 23.95], [5.435, 7.806, 16.01], [10.441, 1.708, 17.404], [2.11, 9.439, 20.295], [7.404, 0.364, 22.125], [5.651, 3.127, 23.898], [9.152, 3.124, 23.906], [2.151, 9.752, 22.414], [2.148, 8.38, 23.886], [0.401, 8.34, 21.933], [7.402, 7.086, 23.522], [0.401, 0.367, 22.128], [9.151, 4.496, 22.431], [7.411, 3.086, 21.944], [5.648, 8.381, 23.892], [0.481, 4.305, 17.736], [3.902, 8.341, 21.934], [3.785, 4.146, 18.407], [9.324, 5.548, 18.45], [2.228, 4.299, 20.31], [9.501, 9.726, 20.297], [0.093, 0.806, 19.345], [0.389, 9.695, 18.146], [7.406, 8.336, 21.936], [3.9, 5.613, 22.137], [2.088, 6.92, 20.137], [3.905, 0.367, 22.13], [5.652, 4.501, 22.428], [2.153, 3.126, 23.898], [7.046, 0.545, 16.608], [8.634, 1.51, 19.191], [5.934, 5.436, 16.605], [0.4, 7.088, 23.52], [5.481, 6.946, 20.026], [3.713, 8.096, 19.879], [9.15, 0.68, 23.944], [8.918, 4.317, 20.058], [7.403, 5.613, 22.136], [2.149, 4.499, 22.427], [3.903, 3.089, 21.941], [9.348, 0.322, 15.481], [0.673, 8.992, 14.45], [8.45, 10.472, 12.234], [0.2, 3.978, 14.742], [6.453, 0.223, 14.04], [4.334, 10.418, 15.766], [5.25, 3.054, 15.318], [3.985, 8.854, 16.519], [8.482, 3.182, 15.568], [0.905, 4.54, 12.864], [9.157, 7.078, 19.93], [5.764, 4.275, 20.255], [5.716, 9.495, 20.274], [4.179, 9.415, 18.325], [7.714, 10.102, 15.216], [8.842, 4.763, 14.878], [7.082, 7.339, 16.654], [1.793, 1.243, 15.707], [7.635, 0.578, 9.833], [5.59, 0.299, 18.721], [2.601, 3.552, 16.211], [0.461, 6.739, 18.28], [0.911, 3.138, 16.275], [5.323, 4.878, 14.901]]}, "structure_after_r2SCAN": {"cell_angstrom": [10.5, 10.5, 29.0], "elements": "O O O O O Si Si O Si Si Si Si O O O O O O Si O O O Si O Si Si O Si Si O O O O O O Si O O O O Si O O O O Si Si Si O O O Si Si Si O O O O O O O Si O O O Si O O Si Si O O Hf Hf O Hf Hf O Hf O O O O O Hf O O O O Hf O O Hf Hf Hf Hf Hf O Hf O O Hf Hf O O O O O O O O Hf O O Hf O Hf O O O O O Hf O O Hf O O O O O Hf O O O O Hf O Hf O O O Hf O O O O O O O O Ti O Ti O O O O Ti Ti Ti O O Te O O Ti Te", "tags": "111000101010110100111100010011000101110011101011010100111101110001110000212121122211121111122121111122212111222222222221211111122122211121121222111111111111111111111111", "positions_angstrom": [[5.808, 0.488, 11.633], [1.333, 7.741, 9.724], [10.095, 8.172, 12.339], [3.056, 2.138, 5.169], [9.836, 2.84, 7.462], [6.588, 8.017, 8.418], [9.123, 6.733, 11.939], [6.633, 6.939, 7.214], [2.791, 8.233, 9.217], [5.746, 5.693, 6.726], [6.137, 3.454, 11.149], [9.728, 3.36, 5.907], [9.601, 9.411, 10.146], [2.6, 3.706, 13.219], [7.892, 8.933, 8.264], [2.615, 1.894, 11.277], [4.562, 0.267, 6.336], [6.863, 2.815, 7.402], [6.303, 6.592, 11.267], [0.33, 3.0, 11.957], [2.188, 8.653, 16.257], [6.354, 7.331, 9.843], [1.737, 2.535, 6.003], [1.404, 1.349, 7.079], [3.181, 6.99, 6.582], [0.603, 6.271, 9.896], [0.522, 5.616, 8.411], [4.098, 9.515, 7.203], [9.834, 9.778, 11.687], [4.577, 9.236, 13.021], [2.936, 9.624, 8.354], [5.341, 8.984, 8.092], [10.031, 4.957, 6.032], [0.577, 0.29, 11.831], [1.696, 6.51, 6.181], [0.976, 1.766, 11.158], [3.75, 8.496, 10.485], [2.37, 8.158, 12.592], [3.284, 7.019, 8.216], [5.412, 4.876, 8.088], [5.186, 0.209, 13.114], [0.532, 1.692, 9.591], [6.546, 5.007, 11.078], [1.871, 3.975, 6.771], [4.864, 3.328, 12.133], [6.883, 3.196, 5.807], [1.045, 7.876, 13.461], [3.469, 2.575, 12.474], [3.531, 8.483, 6.08], [1.144, 6.336, 13.78], [0.426, 2.668, 5.047], [3.878, 8.162, 12.048], [5.512, 3.273, 8.202], [0.095, 1.511, 8.034], [9.55, 6.504, 10.4], [7.586, 7.208, 12.074], [1.273, 5.441, 11.115], [9.425, 5.503, 12.922], [6.562, 4.777, 5.678], [3.984, 1.32, 13.462], [7.388, 2.518, 11.621], [8.636, 10.088, 9.043], [9.449, 0.382, 7.936], [4.343, 6.039, 6.002], [8.344, 2.953, 5.199], [7.352, 0.906, 11.366], [5.598, 2.876, 9.74], [4.907, 6.87, 12.07], [0.892, 5.282, 6.872], [4.426, 1.811, 5.96], [4.299, 2.592, 7.383], [5.72, 2.302, 5.112], [7.278, 1.747, 23.434], [0.226, 8.015, 19.691], [2.026, 0.603, 23.853], [1.948, 5.337, 18.584], [3.778, 1.754, 23.433], [5.477, 1.64, 19.903], [8.608, 1.867, 17.112], [2.023, 5.857, 23.861], [0.275, 3.007, 21.854], [9.026, 8.297, 23.802], [3.559, 6.642, 18.117], [7.074, 8.597, 17.891], [3.457, 2.658, 19.746], [5.53, 0.603, 23.856], [1.868, 1.553, 19.684], [7.178, 6.191, 18.36], [8.646, 5.819, 16.224], [7.37, 2.889, 19.829], [7.073, 4.709, 14.14], [0.273, 5.532, 22.046], [3.773, 7.007, 23.431], [0.68, 10.079, 16.139], [9.026, 9.665, 22.324], [5.212, 5.402, 18.534], [7.167, 7.815, 19.749], [4.02, 1.478, 17.884], [3.673, 1.735, 15.899], [7.709, 3.537, 17.952], [9.023, 5.855, 23.864], [0.275, 1.75, 23.434], [5.527, 9.668, 22.328], [7.855, 8.347, 15.346], [5.525, 5.859, 23.86], [5.326, 7.661, 15.943], [10.613, 1.462, 17.418], [1.893, 9.384, 20.2], [7.278, 0.282, 22.036], [5.525, 3.045, 23.808], [9.026, 3.042, 23.816], [2.025, 9.671, 22.324], [2.022, 8.298, 23.797], [0.275, 8.258, 21.844], [7.276, 7.004, 23.433], [0.275, 0.285, 22.038], [9.025, 4.414, 22.341], [7.285, 3.005, 21.855], [5.522, 8.299, 23.803], [0.345, 4.127, 17.626], [3.776, 8.259, 21.844], [3.695, 4.085, 18.316], [9.088, 5.315, 18.406], [2.119, 4.214, 20.207], [9.335, 9.567, 20.214], [0.154, 0.586, 19.393], [0.301, 9.491, 18.099], [7.28, 8.254, 21.846], [3.774, 5.531, 22.048], [1.94, 6.83, 20.032], [3.779, 0.285, 22.04], [5.526, 4.419, 22.338], [2.027, 3.044, 23.808], [7.065, 0.719, 16.667], [8.696, 1.451, 19.204], [5.859, 5.291, 16.537], [0.274, 7.006, 23.43], [5.332, 6.921, 19.933], [3.536, 8.023, 19.795], [9.024, 0.598, 23.854], [8.844, 4.258, 20.145], [7.277, 5.531, 22.047], [2.023, 4.418, 22.337], [3.777, 3.007, 21.851], [9.299, 0.292, 15.53], [0.547, 9.038, 14.412], [8.474, 10.523, 12.212], [0.302, 4.085, 14.615], [6.464, 0.321, 14.06], [4.352, 10.335, 15.768], [5.195, 2.944, 15.312], [3.911, 8.756, 16.466], [8.88, 3.102, 15.603], [0.971, 4.589, 12.839], [8.975, 6.93, 19.865], [5.698, 4.198, 20.102], [5.594, 9.461, 20.176], [3.98, 9.362, 18.27], [7.629, 10.153, 15.306], [8.889, 4.726, 14.813], [7.001, 7.289, 16.569], [1.741, 1.183, 15.54], [7.64, 0.599, 9.81], [5.457, 0.199, 18.599], [2.53, 3.483, 16.16], [0.262, 6.52, 18.222], [0.843, 3.068, 16.14], [5.33, 4.73, 14.828]]}, "run_times": ["melt and quench of 2 cells with the learned potential PET-MAD, 64 runs (168 atoms): 2,744 to 5,994 s each on 4 vCPUs (AMD EPYC, Intel Xeon).", "r²SCAN relaxation, 128 runs (168 atoms): 97 to 1,153 s each on 16 vCPUs (AMD EPYC, Intel Xeon).", "HSE06 single point, 4 runs (168 atoms): 422 to 689 s each on 16 vCPUs (AMD EPYC, Intel Xeon)."]}